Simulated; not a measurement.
{"formula": "Mg2TiIr2", "space_group": "Cmmm", "property": "Mössbauer parameters", "of": {"nucleus": "193Ir"}, "method": {"name": "r²SCAN", "program": "dft", "known_error": "These runs use's own PAW data, which differ from the ground state's."}, "notes": ["Spin–orbit coupling is left out, which can move the gradients at and beside Ir. In our tests it moved some heavy elements' by next to nothing, and Bi's in Bi₂Se₃ by over half."], "structure": {"cell": {"a": 3.033, "b": 18.791, "c": 3.02}, "sites": [["Mg", "4i", 0, 0.1717, 0], ["Ti", "2a", 0, 0, 0], ["Ir", "4j", 0, 0.4185, 0.5]], "relaxed_in": "r²SCAN", "starting_structure": "a calculated one from the Alexandria database"}, "values": {"sites": {"Ir": {"isomer_shift_mm_per_s": 0.76, "quadrupole_splitting_mm_per_s": 0.51, "Vzz_1e21_V_per_m2": 3.3, "asymmetry": 0.16, "Vzz_axis": "along b"}}}, "ground_state": {"method": "r²SCAN", "program": "dft", "energy_above_hull_meV_per_atom": 54, "magnetic_order": "none"}, "notes_on_the_results": {"notes": ["The parameters are for atoms at rest. Velocities are for the γ ray of 73 keV. The splitting has the sign of eQVzz, for the ground level's tabulated quadrupole moment Q of +751 mb (Stone, IAEA, INDC(NDS)-0833, 2021).", "At Ir, a coarser mesh of k-points changes the quadrupole splitting by 0.03 mm/s.", "By Löwdin's projections in the DFT code, Ir's d orbitals hold 8.28 electrons, and dxy + dx²−y² − (dxz + dyz)/2 − dz² is −0.18, with z along the axis of Vzz. These counts move charge from anions to cations, so they compare only between sites with like neighbours, and to about 0.03 electron. A positive imbalance makes Vzz more positive, but uneven p orbitals, which aren't counted, often outweigh it.", "The isomer shift is against Ir metal, from the density at the nucleus by a straight line that is fitted to the measured shifts of 7 sites. So few sites make the known error itself unsure, and five of them are complex ions, which we calculated in salts of our own choice."]}, "run_times": {"this_property": ["r²SCAN single point with electric field gradients (5 atoms, 4,788 k-points): 86 s on 4 vCPUs (Intel Xeon).", "r²SCAN single point with electric field gradients on a coarser k-mesh as a check (5 atoms, 2,448 k-points): 28 s on 4 vCPUs (Intel Xeon).", "r²SCAN single point (5 atoms, 1,040 k-points): 18 s on 4 vCPUs (AMD EPYC).", "Together these used 8.8 vCPU-minutes."]}}